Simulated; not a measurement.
{"formula": "Yb2Zr4O11", "space_group": "Cm", "property": "magnetic ground state among collinear orders", "method": {"name": "r²SCAN", "program": "dft", "known_error": "On compounds of Ce, Yb and the actinides in our tests, it told rightly whether a magnet has a net moment or is an antiferromagnet in 29 of 41, and gave moments to 30 of 43 that have no magnetic order. Its competing phases and elements may have used any of our builds. Put on one zero, their energies agreed within 0.13 meV per atom in nine of ten, but about one magnetic run in fifty ended in another state."}, "notes": ["The moments are spins alone, and a site's is that within a sphere whose radius is about 0.4 of its atom's shortest bond.", "A label such as O3 counts that element's sites, in the structure's order.", "The values with spin–orbit coupling rest on a further run, with no atom moved and the spins started along c. All the others leave it out.", "r²SCAN binds trivalent Yb too weakly, by about 0.6 eV for each Yb atom beyond its usual error, and divalent YbCl₂ by 0.4, in our tests against measurement. It also puts Yb's filled 4f levels too high, which narrows the gap of a compound of divalent Yb or closes it.", "Beside the open 4f shell of trivalent Ce, Eu or Yb, the gap in r²SCAN usually opens at the 4f levels, and was 4 to 8 times too narrow in our tests on five oxides.", "With spin–orbit coupling a gap in r²SCAN is usually too narrow, so it needn't be nearer the real one than the gap without."], "caution": "Some of these results are doubtful; see the notes after them.", "values": {"magnetic_order": "antiferromagnetic", "kind_of_order_is_decided_in_this_method": false, "net_moment_μB_per_formula_unit": 0.0, "site_moments_μB": {"Yb": [0.9, -0.9], "O3": [0.03, -0.03]}, "with_spin_orbit": {"sizes_of_spin_moments_μB": {"Yb": 0.83}}, "without_it_on_the_same_k_points": {"sizes_of_spin_moments_μB": {"Yb": 0.9}}, "list_of_orders": [{"order": "the ground state's order (spins opposed in none of the Yb–Yb pairs at 3.55 Å, all at 3.69 Å, 2/3 at 6.30 Å and half at 6.33 Å)", "energy_meV_per_magnetic_atom": -0.4}, {"order": "spins opposed in none of the Yb–Yb pairs at 3.55 Å, all at 3.69 Å, all at 6.30 Å and none at 6.33 Å", "energy_meV_per_magnetic_atom": -0.4}, {"order": "spins opposed in none of the Yb–Yb pairs at 3.55 Å, half at 3.69 Å, 1/3 at 6.30 Å and 3/4 at 6.33 Å", "energy_meV_per_magnetic_atom": -0.2}, {"order": "spins opposed in all of the Yb–Yb pairs at 3.55 Å, all at 3.69 Å, 1/3 at 6.30 Å and none at 6.33 Å", "energy_meV_per_magnetic_atom": -0.2}, {"order": "parallel spins", "energy_meV_per_magnetic_atom": 0}]}, "structure": {"cell": {"a": 6.331, "b": 10.894, "c": 6.29, "beta": 109.34}, "sites": [["Yb", "4b", 0, 0.163, 0], ["Zr", "2a", 0.0355, 0, 0.5031], ["Zr", "2a", 0.5006, 0, 0.9696], ["Zr", "4b", 0.4874, 0.1871, 0.4994], ["O", "2a", 0.1377, 0, 0.8552], ["O", "2a", 0.4079, 0, 0.6046], ["O", "2a", 0.8455, 0, 0.1423], ["O", "4b", 0.1193, 0.3198, 0.8568], ["O", "4b", 0.1341, 0.1635, 0.3832], ["O", "4b", 0.3393, 0.3547, 0.5729], ["O", "4b", 0.4196, 0.1412, 0.16]], "relaxed_in": "r²SCAN", "starting_structure": "a guess, made by putting other elements into another crystal's structure, and relaxing or resizing it with learned potentials"}, "ground_state": {"method": "r²SCAN", "program": "dft", "energy_above_hull_meV_per_atom": 0}, "notes_on_the_results": {"notes": ["By their coarse meshes of k-points, the list's energies can be several meV off.", "The lowest orders that were compared lie within 1 meV per magnetic atom of each other, so in this method the crystal would order only below about 10 K, if at all, unless other pairs of spins couple more strongly.", "The magnetic order is undecided, since the lowest states are too close to rank with confidence. One of them has a net moment of 2.0 μB per formula unit, and the values are for another. Spins are parallel out to 3.55 Å, and opposed in all of the Yb–Yb pairs at 3.69 Å. The spins form alternating (100) layers, 3.0 Å apart.", "This is the lowest state found from ten collinear starts. The list's distances and energies, per Yb, are from rougher runs with fewer k-points, on the structure relaxed from parallel spins. With the full k-points, and relaxed only where that promised a gain, this state lies 0.4 meV per Yb below parallel spins. Relaxing this order promised next to no gain, so its structure is the one to which the parallel start relaxed. The gap depends on the order: in r²SCAN and on the same k-points, another state, with a net moment of 2.0 μB per formula unit, has a gap that is 0.15 eV narrower. The list leaves out further states, from −0.2 up.", "The ground state's band edges weren't searched for again with spin–orbit coupling, so its gap with that may be too wide."]}}